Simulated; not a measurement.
{"formula": "TmCr4Al8", "space_group": "I4/mmm", "property": "orbital make-up of the electronic states", "method": {"name": "r²SCAN, with Löwdin's projections of the states", "program": "our DFT code", "known_error": "In our tests on 61 crystals, our DFT code and VASP agreed within 0.05 eV on a centre and 1 point on a share nine times in ten, but another choice of orbitals often changes a share by 10 to 60% of itself, and typically moves a centre by 0.1 eV, or by 0.3 for an early metal's d and 0.7 for a metal's p."}, "notes": ["Our DFT code projects the states on free atoms' orbitals, made orthogonal by Löwdin's method, and our own script averages over energy, so counts and shares are approximate.", "A shell's centre is the mean energy of the middle 80% of its filled states, over all its element's atoms, and its marks are the means around their 10% and 90% points. Its count includes its share of the bonds, so a formally empty shell has one too.", "Energies are from the Fermi level, and states are counted down to −17 eV. A shell may have gaps between its marks, so its centre is a mean and needn't be a level. Weight in a distant band can pull a mark far out, and the centre too.", "Densities of states are of both spins, and are converged to about 5%, except beside narrow peaks and in dips. Those at the Fermi level are averaged over about 0.1 eV, so beside a steep edge they take in its tail.", "The rest of the states lies in shells that aren't named, such as most elements' outer s, or in no orbital, as between the atoms. Most metals' empty p shells aren't projected on, so their neighbours' counts and shares take in part of that weight.", "The d shell of Tm is wide enough to take in part of the neighbours' states, so its weight in the filled states and at the Fermi level can be too high.", "The remaining notes are on the crystal's structure and ground state.", "Tm is calculated as trivalent, with its 4f electrons held in the core, so their moment and levels are left out. Its PAW file is pslibrary's, regenerated with an added f projector that was set by agreement with VASP.", "r²SCAN puts the magnetic metals Cr, Fe and Co too low in energy beside many of their compounds, so one that has been made can seem unstable, most of all where that element is among its competing phases.", "r²SCAN can give a metal moments that are too large, or that the real one lacks, and can choose the wrong order."], "structure": {"cell": {"a": 8.976, "c": 5.179}, "sites": [["Tm", "2a", 0, 0, 0], ["Cr", "8f", 0.25, 0.25, 0.25], ["Al", "8i", 0.3479, 0, 0], ["Al", "8j", 0.2754, 0.5, 0]], "relaxed_in": "r²SCAN", "starting_structure": "a calculated one from the Materials Project"}, "values": {"filled_shells": {"Tm 5d": {"electrons_per_atom": 2.2, "centre_eV": -2.5, "lower_mark_eV": -6.0, "upper_mark_eV": -0.6}, "Cr 3d": {"electrons_per_atom": 5.1, "centre_eV": -2.47, "lower_mark_eV": -4.3, "upper_mark_eV": -1.1}, "Al 3p": {"electrons_per_atom": 2.2, "centre_eV": -3.69, "lower_mark_eV": -7.7, "upper_mark_eV": -1.0}}, "states_at_the_fermi_level_per_eV_per_atom": 0.29, "mean_states_per_eV_per_atom_in_ranges_from_the_fermi_level": {"−1.5 to 0 eV": 0.4, "−0.3 to 0 eV": 0.24, "0 to 0.3 eV": 0.27, "0 to 1.5 eV": 0.66}, "shares_at_the_fermi_level_percent": {"Cr 3d": 45, "Al 3p": 31, "Tm 5d": 11, "the rest": 13}, "states_at_the_fermi_level_per_eV_per_atom_of_its_element": {"Tm 5d": 0.42, "Cr 3d": 0.43, "Al 3p": 0.15}}, "ground_state": {"method": "r²SCAN", "program": "our DFT code", "energy_above_hull_meV_per_atom": 2, "magnetic_order_without_4f_moments": "antiferromagnetic"}, "notes_on_the_results": {"notes": ["Within 1.5 eV of the Fermi level the density of states, per eV and atom and averaged over about 0.1 eV, is highest (1.02) at the upper end of that range. Within 1.5 eV of the Fermi level it is lowest (0.21) at −0.20 eV."]}, "run_times": {"this_property": ["Our DFT code, r²SCAN single point with density of states (26 atoms, 112 k-points, 832-point k-mesh for the density of states, spin-polarised): 54 s on 16 vCPUs (AMD EPYC)."]}}